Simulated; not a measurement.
{"formula": "Mn3NpO6F2", "space_group": "C2/m", "property": "refractive index and optical absorption", "method": {"name": "r²SCAN+U by independent particles, moved to HSE06's gap, without excitons, local fields, phonons or spin–orbit coupling", "program": "dft", "known_error": "We have no test on magnets, and in our tests on 54 other crystals with direct gaps over 1.2 eV, it missed the refractive index measured below the gap by 3% on average."}, "notes": ["Spin–orbit coupling, which is left out, splits a partly filled f shell, and may change the gap and this spectrum markedly.", "The onsets share the error of HSE06's gap. We have no test on such magnets, and in our tests on four magnetic dioxides of actinides HSE06 missed the measured gap by 0.3 eV on average.", "Coordinates of k are in the reciprocal axes of the conventional cell.", "The remaining notes are on the crystal's structure and ground state.", "A partly filled 5f shell has several states in r²SCAN, and a calculation can end in one that is up to 0.1 eV per atom above the lowest, with another gap and another ranking of the magnetic orders.", "The ground state's moments on neptunium are the spins alone, without the orbital moments that spin–orbit coupling brings. The real moments on neptunium, and their order, may be quite different, or they may vanish.", "r²SCAN puts the filled 5f levels of neptunium too high and the empty ones too low, so the real gap may be much wider than r²SCAN's, as it was by 1.5 to 2 eV in our tests of three dioxides.", "r²SCAN+U can choose the wrong magnetic order, or give one to a crystal that really has none."], "caution": "Some of these results are doubtful; see the notes after them.", "structure": {"cell": {"a": 10.633, "b": 6.138, "c": 4.554, "beta": 94.73}, "sites": [["Mn", "2a", 0, 0, 0], ["Mn", "4f", 0.25, 0.25, 0.5], ["Np", "2d", 0, 0.5, 0.5], ["O", "4i", 0.3119, 0, 0.2999], ["O", "8j", 0.0851, 0.2578, 0.2772], ["F", "4i", 0.1641, 0, 0.7595]], "relaxed_in": "r²SCAN+U (U = 1.7 eV on Mn)", "starting_structure": "a calculated one from the Alexandria database"}, "values": {"refractive_index_at_long_wavelengths": 2.27, "electronic_permittivity": 5.14, "refractive_index_at_589_nm": 2.53, "refractive_index_at_589_nm_by_polarisation": {"nearly perpendicular to the ab plane": 2.23, "at 7° from a": 2.59, "along b": 2.76}, "birefringence_at_long_wavelengths": 0.355, "birefringence_at_589_nm": 0.532, "abbe_number": null, "onset_of_direct_absorption_at_1_per_μm_eV": 1.96, "onset_above_band_gap_eV": 0.23, "onset_of_direct_absorption_at_10_per_μm_eV": 2.53, "direct_absorption_at_589_nm_per_μm": 7.8, "efficiency_of_an_ideal_solar_cell_0.5_μm_thick_by_direct_absorption_percent": 20.1}, "ground_state": {"method": "r²SCAN+U", "program": "dft", "energy_above_hull_meV_per_atom": 51, "magnetic_order": "ferromagnetic"}, "notes_on_the_results": {"notes": ["Every transition is moved up by 1.02 eV, which makes the least direct gap 1.96 eV, as in HSE06. The band gap in HSE06 is 1.73 eV, and without phonons nothing is absorbed between the two.", "The transition across r²SCAN+U's least direct gap, at a point near k = (0.24, 0.55, −0.14), is weak: its Kane energy 2|p|²/m is 0.09 eV, as a mean over polarisations. No transition at that point up to 3.0 eV higher has a mean Kane energy of 1 eV.", "Some polarisation reaches 1 per μm at 1.96 eV, and at 2.14 eV all of them do, a spread of 0.18 eV. The first polarisation lies at 22° from a and the last at 11° from c, 84° apart.", "Up to 9 eV, the mean ε₂, smoothed by 0.1 eV, has 5 peaks, of which the lowest in energy and the most prominent are 2.0 at 2.8 eV, 3.7 at 3.6 eV, 4.0 at 5.5 eV and 3.8 at 7.1 eV.", "Light of 589 nm lies above the direct gap, so the index there is the real part of a complex one, which we haven't tested and which can change fast with the wavelength. The mean index doesn't rise from 656 nm to 486, where it is 2.57 and 2.56, so it has no Abbe number.", "Sunlight (AM1.5G) offers 21.6 mA/cm² above the band gap of 1.73 eV, of which a film 500 nm thick on a mirror, with no reflection at its front, absorbs 15.3 by direct transitions. With only the radiative loss of a perfect absorber with that gap, a film's efficiency would be 20.1%. That is as uncertain as the absorption near the edge.", "The shift exceeds the gap that it corrects, so the strength of the absorption near the edge is uncertain. Where that absorption is strong, the index is uncertain too, even at long wavelengths. In a magnet one shift for all transitions is crude, and those within an ion's own shell, which colour many such crystals, are missing. With Np, spin–orbit coupling could lower the edge by anything from almost nothing to about 1.2 eV, and no value from this spectrum is corrected for that. If p, d or f levels of Np form a band edge, spin–orbit coupling mixes them, which can brighten a weak or forbidden transition, though not one that parity forbids, and can shrink the spread between polarisations. r²SCAN+U misplaces the f levels of Np, so the transitions from or to them are unreliable.", "The remaining notes are on the crystal's structure and ground state.", "The gap depends on the magnetic order: on the k-points of the final runs in r²SCAN+U, an order with opposed spins at +4.9 meV per Mn or Np atom has a gap about 0.4 eV wider than the given order's."]}, "run_times": {"this_property": ["HSE06 single point with band energies, 2 runs (12 atoms, 48 k-points, bands at 5 k-points, spin-polarised): 2.6 to 3.4 min each on 16 vCPUs (Intel Xeon).", "PBEsol+U single point, 2 runs (12 atoms, 30 k-points, spin-polarised): 13 to 17 s each on 4 vCPUs (Intel Xeon).", "PBEsol+U search for the lowest filling of the orbitals (12 atoms, 30 k-points, spin-polarised, light settings): 24 s on 4 vCPUs (Intel Xeon).", "r²SCAN+U single point with independent-particle optics, 2 runs (12 atoms, 320 k-points, spin-polarised): 62 s (1 k-point for the optics, 43 empty bands) and 7.4 min (61 empty bands, k·p interpolation between the k-points) on 16 vCPUs (Intel Xeon).", "Together these used 3.9 vCPU-hours."]}}